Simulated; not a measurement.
{"formula": "Pt7Cu", "space_group": "Fm-3m", "property": "vacancy", "of": {"defect": "Cu vacancy", "charge": 0}, "method": {"name": "r²SCAN supercell, relaxed in a fixed cell", "program": "dft", "known_error": "In 25 pure metals the vacancy's energy was 0.3 eV from the measured one on average and up to 1.1 eV off; no alloy or metallic compound was checked, and of magnetic compounds only two oxides, whose O vacancies were 0.3 and 0.9 eV too high."}, "notes": ["It is in a supercell of 48 atoms that repeats every 9.6 Å.", "In the compound the chemical potential of Cu is at most its element's, and wherever it is lower, the vacancy costs less by as much.", "The values leave out spin–orbit coupling."], "values": {"formation_energy_with_its_atom_put_in_its_element_eV": 0.94, "the_same_with_no_atom_moved_eV": 0.98, "element_as": "fcc Cu (space group Fm-3m)", "change_of_net_moment_muB": 0.0}, "structure": {"cell": {"a": 7.806}, "sites": [["Pt", "4a", 0, 0, 0], ["Pt", "24d", 0, 0.25, 0.25], ["Cu", "4b", 0.5, 0.5, 0.5]], "relaxed_in": "r²SCAN", "starting_structure": "a measured one from the Crystallography Open Database"}, "ground_state": {"method": "r²SCAN", "program": "dft", "energy_above_hull_meV_per_atom": 0, "magnetic_order": "none"}, "notes_on_the_results": {"notes": ["Relaxing moves the nearest atoms: 12 Pt by 0.02 Å inwards on average.", "A learned potential (PET-OMat) gave DFT its first guess, and found no other low minimum by pushing the atoms around this vacancy."]}, "run_times": {"this_property": ["The learned potential PET-OMat, relaxations of a supercell with a vacancy (47 atoms, 1 defect position): 24 s on 16 vCPUs (AMD EPYC).", "r²SCAN relaxation in a fixed cell, 2 runs (3×3×3 k-mesh, 3 steps): 2.5 min (47 atoms) and 2.5 min (48 atoms) on 16 vCPUs.", "r²SCAN single point, 4 runs (47 atoms): from 48 s (3×3×3 k-mesh) to 7.2 min (6×6×6 k-mesh) on 16 vCPUs, summing to 15 min.", "r²SCAN single point, 2 runs (8 atoms): 11 s (162 k-points) and 62 s (1,296 k-points) on 4 vCPUs (AMD EPYC).", "Together these used 5.4 vCPU-hours.", "Its runs, timed or not, include those on the perfect crystal, but not any shared ones behind its element's energy."]}}